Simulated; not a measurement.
{"series": "Ions by the loss of F from RuFX, in the gas", "what_changes": "the ligand X", "about": "These values are gathered from the members' own records, and the series may have further members that aren't given here. A pair of members is compared in the methods that have both. The methods disagree on it if two put it in opposite orders, each by more than any stated margin, and it's otherwise too close to tell if one is within that margin. Signs are counted likewise. A percentage is null where the mean size is within the margin. Agreement between methods doesn't show that they're right.", "quantities": [{"quantity": "the threshold at 0 K of dissociative attachment, with the electron on what is lost, in eV", "methods_and_checks": ["A threshold is the least energy that an electron has to bring for the parts at rest, with no barrier or resonance calculated, and a negative one means that the step gives out energy. Single points in PySCF, in a triple-zeta basis with diffuse functions (quadruple zeta for CCSD(T)), on ωB97X-D3(BJ) structures, with a shared spin–orbit shift and, unless the value is vertical, zero-point energy. A member may never have been made. Each ion has the lowest form that any start reached. Other isomers weren't searched for, and may lie lower. Thresholds of attachment aren't checked against measurements."], "members": [{"member": "e⁻ + RuHF → RuH + F⁻ (X = H)", "note": "The triplet of RuHF lies too close to its quintet to be sure of its spin.", "ωB97M-V": 1.03, "PBE0-D3(BJ)": 1.08, "r²SCAN-D4": 1.25, "B2GP-PLYP-D3(BJ)": 1.01, "CCSD(T)": 1.15}, {"member": "e⁻ + RuMeF → RuMe + F⁻ (X = Me)", "ωB97M-V": 1.21, "PBE0-D3(BJ)": 1.27, "r²SCAN-D4": 1.42, "B2GP-PLYP-D3(BJ)": 1.17, "CCSD(T)": 1.34}, {"member": "e⁻ + RuF2 → RuF + F⁻ (X = F)", "ωB97M-V": 1.7, "PBE0-D3(BJ)": 1.93, "r²SCAN-D4": 2.15, "B2GP-PLYP-D3(BJ)": 1.83, "CCSD(T)": 2.0}, {"member": "e⁻ + RuFCl → RuCl + F⁻ (X = Cl)", "ωB97M-V": 1.39, "PBE0-D3(BJ)": 1.59, "r²SCAN-D4": 1.84, "B2GP-PLYP-D3(BJ)": 1.48, "CCSD(T)": 1.65}, {"member": "e⁻ + RuF(NH2) → Ru(NH2) + F⁻ (X = NH2, amido)", "ωB97M-V": 1.6, "PBE0-D3(BJ)": 1.72, "r²SCAN-D4": 1.88, "B2GP-PLYP-D3(BJ)": 1.64, "CCSD(T)": 1.78}, {"member": "e⁻ + RuF(OH) → Ru(OH) + F⁻ (X = OH, hydroxo)", "ωB97M-V": 1.7, "PBE0-D3(BJ)": 1.86, "r²SCAN-D4": 2.02, "B2GP-PLYP-D3(BJ)": 1.77, "CCSD(T)": 1.92}], "agreement": {"margin": 0.05, "all methods": {"on_each_member's_sign": {"agree": 6, "disagree": 0}, "on_each_pair's_order": {"agree": 13, "disagree": 0, "too_close_to_tell": 2}}, "PBE0-D3(BJ) against ωB97M-V": {"on_each_member's_sign": {"agree": 6, "disagree": 0}, "on_each_pair's_order": {"agree": 14, "disagree": 0, "too_close_to_tell": 1}, "mean_difference": 0.137, "mean_absolute_difference_as_percent_of_the_mean_size": 9.5, "mean_absolute_difference_in_changes_between_members_as_percent_of_their_mean_size": 27.0}, "r²SCAN-D4 against ωB97M-V": {"on_each_member's_sign": {"agree": 6, "disagree": 0}, "on_each_pair's_order": {"agree": 13, "disagree": 0, "too_close_to_tell": 2}, "mean_difference": 0.322, "mean_absolute_difference_as_percent_of_the_mean_size": 22.4, "mean_absolute_difference_in_changes_between_members_as_percent_of_their_mean_size": 38.4}, "B2GP-PLYP-D3(BJ) against ωB97M-V": {"on_each_member's_sign": {"agree": 6, "disagree": 0}, "on_each_pair's_order": {"agree": 14, "disagree": 0, "too_close_to_tell": 1}, "mean_difference": 0.045, "mean_absolute_difference_as_percent_of_the_mean_size": 4.5, "mean_absolute_difference_in_changes_between_members_as_percent_of_their_mean_size": 24.1}, "CCSD(T) against ωB97M-V": {"on_each_member's_sign": {"agree": 6, "disagree": 0}, "on_each_pair's_order": {"agree": 14, "disagree": 0, "too_close_to_tell": 1}, "mean_difference": 0.202, "mean_absolute_difference_as_percent_of_the_mean_size": 14.0, "mean_absolute_difference_in_changes_between_members_as_percent_of_their_mean_size": 26.4}}}, {"quantity": "the threshold at 0 K of dissociative ionisation, in eV", "methods_and_checks": ["A threshold is the least energy that an electron has to bring for the parts at rest, with no barrier or resonance calculated, and a negative one means that the step gives out energy. Single points in PySCF, in a triple-zeta basis with diffuse functions (quadruple zeta for CCSD(T)), on ωB97X-D3(BJ) structures, with a shared spin–orbit shift and, unless the value is vertical, zero-point energy. A member may never have been made. Each ion has the lowest form that any start reached. Other isomers weren't searched for, and may lie lower. The check that follows covers only the members that are marked as within it. On 16 measured thresholds of dissociative ionisation (of halomethanes, three hydrides and three carbonyls), ωB97M-V is off by a mean of 0.25 eV (2.1%), which passes the limit of 3% that was set beforehand, as do its trends."], "members": [{"member": "e⁻ + RuHF → RuH⁺ + F + 2 e⁻ (X = H)", "note": "The methods disagree on the spin of RuH⁺: the triplet is lower in ωB97M-V, by up to 0.20 eV. The relaxed RuH⁺ is taken as the quintet in every method. The triplet of RuHF lies too close to its quintet to be sure of its spin.", "ωB97M-V": 12.6, "PBE0-D3(BJ)": 12.57, "r²SCAN-D4": 12.86, "B2GP-PLYP-D3(BJ)": 12.56, "CCSD(T)": 12.65}, {"member": "e⁻ + RuMeF → RuMe⁺ + F + 2 e⁻ (X = Me)", "note": "The triplet of RuMe⁺ lies too close to its quintet to be sure of its spin.", "ωB97M-V": 12.05, "PBE0-D3(BJ)": 11.95, "r²SCAN-D4": 12.16, "B2GP-PLYP-D3(BJ)": 11.96, "CCSD(T)": 12.1}, {"member": "e⁻ + RuF2 → RuF⁺ + F + 2 e⁻ (X = F)", "ωB97M-V": 13.35, "PBE0-D3(BJ)": 13.36, "r²SCAN-D4": 13.6, "B2GP-PLYP-D3(BJ)": 13.4, "CCSD(T)": 13.48}, {"member": "e⁻ + RuFCl → RuCl⁺ + F + 2 e⁻ (X = Cl)", "ωB97M-V": 13.02, "PBE0-D3(BJ)": 12.96, "r²SCAN-D4": 13.18, "B2GP-PLYP-D3(BJ)": 13.01, "CCSD(T)": 13.11}, {"member": "e⁻ + RuF(NH2) → Ru(NH2)⁺ + F + 2 e⁻ (X = NH2, amido)", "ωB97M-V": 12.24, "PBE0-D3(BJ)": 12.19, "r²SCAN-D4": 12.42, "B2GP-PLYP-D3(BJ)": 12.24, "CCSD(T)": 12.39}, {"member": "e⁻ + RuF(OH) → Ru(OH)⁺ + F + 2 e⁻ (X = OH, hydroxo)", "ωB97M-V": 12.72, "PBE0-D3(BJ)": 12.7, "r²SCAN-D4": 12.93, "B2GP-PLYP-D3(BJ)": 12.74, "CCSD(T)": 12.86}], "agreement": {"margin": 0.05, "all methods": {"on_each_member's_sign": {"agree": 6, "disagree": 0}, "on_each_pair's_order": {"agree": 15, "disagree": 0}}, "PBE0-D3(BJ) against ωB97M-V": {"on_each_member's_sign": {"agree": 6, "disagree": 0}, "on_each_pair's_order": {"agree": 15, "disagree": 0}, "mean_difference": -0.0417, "mean_absolute_difference_as_percent_of_the_mean_size": 0.4, "mean_absolute_difference_in_changes_between_members_as_percent_of_their_mean_size": 7.7}, "r²SCAN-D4 against ωB97M-V": {"on_each_member's_sign": {"agree": 6, "disagree": 0}, "on_each_pair's_order": {"agree": 15, "disagree": 0}, "mean_difference": 0.195, "mean_absolute_difference_as_percent_of_the_mean_size": 1.5, "mean_absolute_difference_in_changes_between_members_as_percent_of_their_mean_size": 11.7}, "B2GP-PLYP-D3(BJ) against ωB97M-V": {"on_each_member's_sign": {"agree": 6, "disagree": 0}, "on_each_pair's_order": {"agree": 15, "disagree": 0}, "mean_difference": -0.0117, "mean_absolute_difference_as_percent_of_the_mean_size": 0.3, "mean_absolute_difference_in_changes_between_members_as_percent_of_their_mean_size": 9.9}, "CCSD(T) against ωB97M-V": {"on_each_member's_sign": {"agree": 6, "disagree": 0}, "on_each_pair's_order": {"agree": 15, "disagree": 0}, "mean_difference": 0.102, "mean_absolute_difference_as_percent_of_the_mean_size": 0.8, "mean_absolute_difference_in_changes_between_members_as_percent_of_their_mean_size": 9.0}}}, {"quantity": "the threshold at 0 K of dissociative attachment, with the electron on what remains, in eV", "methods_and_checks": ["A threshold is the least energy that an electron has to bring for the parts at rest, with no barrier or resonance calculated, and a negative one means that the step gives out energy. Single points in PySCF, in a triple-zeta basis with diffuse functions (quadruple zeta for CCSD(T)), on ωB97X-D3(BJ) structures, with a shared spin–orbit shift and, unless the value is vertical, zero-point energy. A member may never have been made. Each ion has the lowest form that any start reached. Other isomers weren't searched for, and may lie lower. Thresholds of attachment aren't checked against measurements."], "members": [{"member": "e⁻ + RuHF → RuH⁻ + F (X = H)", "note": "The triplet of RuHF lies too close to its quintet to be sure of its spin. In ωB97M-V, RuH⁻ is a mixture of spins (⟨S²⟩ is 2.32, against 2.00 for a pure triplet), and no energy is corrected for that.", "ωB97M-V": 3.71, "PBE0-D3(BJ)": 3.7, "r²SCAN-D4": 3.83, "B2GP-PLYP-D3(BJ)": 3.86, "CCSD(T)": 3.76}, {"member": "e⁻ + RuMeF → RuMe⁻ + F (X = Me)", "note": "In ωB97M-V, RuMe⁻ is a mixture of spins (⟨S²⟩ is 2.24, against 2.00 for a pure triplet), and no energy is corrected for that.", "ωB97M-V": 3.85, "PBE0-D3(BJ)": 3.85, "r²SCAN-D4": 3.93, "B2GP-PLYP-D3(BJ)": 3.93, "CCSD(T)": 3.85}, {"member": "e⁻ + RuF2 → RuF⁻ + F (X = F)", "ωB97M-V": 3.91, "PBE0-D3(BJ)": 3.9, "r²SCAN-D4": 3.99, "B2GP-PLYP-D3(BJ)": 3.86, "CCSD(T)": 3.77}, {"member": "e⁻ + RuFCl → RuCl⁻ + F (X = Cl)", "ωB97M-V": 3.48, "PBE0-D3(BJ)": 3.48, "r²SCAN-D4": 3.62, "B2GP-PLYP-D3(BJ)": 3.43, "CCSD(T)": 3.42}, {"member": "e⁻ + RuF(NH2) → Ru(NH2)⁻ + F (X = NH2, amido)", "note": "The methods disagree on the spin of Ru(NH2)⁻: the quintet is lower in B2GP-PLYP-D3(BJ), by up to 0.04 eV. The relaxed Ru(NH2)⁻ is taken as the triplet in every method. In ωB97M-V, Ru(NH2)⁻ is a mixture of spins (⟨S²⟩ is 2.43, against 2.00 for a pure triplet), and no energy is corrected for that.", "ωB97M-V": 4.2, "PBE0-D3(BJ)": 4.23, "r²SCAN-D4": 4.33, "B2GP-PLYP-D3(BJ)": 4.3, "CCSD(T)": 4.21}, {"member": "e⁻ + RuF(OH) → Ru(OH)⁻ + F (X = OH, hydroxo)", "note": "The triplet of Ru(OH)⁻ lies too close to its quintet to be sure of its spin.", "ωB97M-V": 4.2, "PBE0-D3(BJ)": 4.18, "r²SCAN-D4": 4.26, "B2GP-PLYP-D3(BJ)": 4.14, "CCSD(T)": 4.03}], "agreement": {"margin": 0.05, "all methods": {"on_each_member's_sign": {"agree": 6, "disagree": 0}, "on_each_pair's_order": {"agree": 12, "disagree": 1, "too_close_to_tell": 2}}, "PBE0-D3(BJ) against ωB97M-V": {"on_each_member's_sign": {"agree": 6, "disagree": 0}, "on_each_pair's_order": {"agree": 13, "disagree": 0, "too_close_to_tell": 2}, "mean_difference": -0.00167, "mean_absolute_difference_as_percent_of_the_mean_size": 0.3, "mean_absolute_difference_in_changes_between_members_as_percent_of_their_mean_size": 5.7}, "r²SCAN-D4 against ωB97M-V": {"on_each_member's_sign": {"agree": 6, "disagree": 0}, "on_each_pair's_order": {"agree": 14, "disagree": 0, "too_close_to_tell": 1}, "mean_difference": 0.102, "mean_absolute_difference_as_percent_of_the_mean_size": 2.6, "mean_absolute_difference_in_changes_between_members_as_percent_of_their_mean_size": 11.5}, "B2GP-PLYP-D3(BJ) against ωB97M-V": {"on_each_member's_sign": {"agree": 6, "disagree": 0}, "on_each_pair's_order": {"agree": 12, "disagree": 1, "too_close_to_tell": 2}, "mean_difference": 0.0283, "mean_absolute_difference_as_percent_of_the_mean_size": 2.1, "mean_absolute_difference_in_changes_between_members_as_percent_of_their_mean_size": 31.8}, "CCSD(T) against ωB97M-V": {"on_each_member's_sign": {"agree": 6, "disagree": 0}, "on_each_pair's_order": {"agree": 12, "disagree": 1, "too_close_to_tell": 2}, "mean_difference": -0.0517, "mean_absolute_difference_as_percent_of_the_mean_size": 1.8, "mean_absolute_difference_in_changes_between_members_as_percent_of_their_mean_size": 31.4}}}]}